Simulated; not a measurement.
{"material": "amorphous Ti₀.₉Hf₀.₁O₁.₂₂N₀.₅₂ on GaN", "family": "amorphous insulators on GaN and silicon carbide", "design": {"channel": "GaN", "host": "Ti", "guest": "Hf", "share": 0.1, "nitrogen": 0.3}, "what": "one periodic stack of amorphous Ti₀.₉Hf₀.₁O₁.₂₂N₀.₅₂ and GaN(0001), with two interfaces", "formula": "Ga120Hf4Ti37H18N144O55", "method": "Quenched from the melt with the learned potential PET-MAD, and partly relaxed in r²SCAN with the channel's inner planes held. The barriers use this stack's line-up, HSE06 edges for the channel, and dielectric-dependent PBE0 edges for the vibrating glass. The channel is two mirrored halves, whose backs are capped with hydrogen and face each other across a gap.", "check_against_measurements": {"summary": "Barriers for holes were compared with 18 photoemission values from three groups, mostly of simple oxides on GaN. A change of insulator within one group's values was 0.63 eV off, against 1.03 eV for predicting no change, but among the metal oxides alone it was hardly better than predicting no change. Barriers for electrons failed the same check (1.6 eV off, no better than no change), and oxynitrides, the interface's own dipole and the other properties are unchecked.", "properties": {"barrier for holes": {"bar": "missed, with an error in a change of 0.63 eV, where 0.5 was allowed and predicting no change gives 1.03", "least_change_taken_as_resolved": "0.65 eV"}}, "failed": {"barrier for electrons": "an error in a change of 1.63 eV, against a bar of 0.50 and 1.60 for predicting no change"}}, "known_limit": "Against 12 measured cases on GaN and SiC, ten of this method's conduction edges were within about 0.8 eV, as often high as low. MgO's was about 3 eV too low, and that of an oxide of Al and Ti 1.5 eV too high. So a change in the barrier for electrons between insulators was no better than predicting none.", "caveats": ["By our own rule, a cell is partly crystallised if its cations' strongest Bragg peak is over half a perfect crystal's. Glassy ones have 0.15 to 0.4 of it, and some lie between.", "The hybrid's gaps of these glasses can miss those of real films by about 2 eV either way. Silica's is 9.9 eV against a measured 8.9 (Afanas'ev and Stesmans, 2000), and MgO's barriers on GaN are 2.3 eV for holes and 0.1 for electrons, against a measured 1.2 and 2.8 (Supardan and colleagues, 2019)."], "against_photoemission": "This very pair wasn't compared. In the check's TiO₂ on GaN, the insulator's conduction edge over the channel's valence edge is 0.53 eV above one group's measured value, and the barrier for holes is 0.34 eV above one group's measured value. Nitrogen moves the valence edge, and this design may miss by another amount.", "quench_ps": 13.8, "partly_crystallised": false, "strongest_bragg_peak_of_the_cations": 0.267, "barriers_ev": {"electrons": 0.113, "holes": -0.052}, "r2scan_gap_at_one_k_point_ev": 1.966, "largest_force_left_ev_angstrom": 0.082, "structure_from_learned_potential": {"lattice_angstrom": [[9.567, 5.524, 0.0], [-9.567, 5.524, 0.0], [0.0, 0.0, 44.412]], "sites_fractional": [["Ga", 0.9955, 0.4965, 0.6323], ["Ga", 0.1585, 0.8259, 0.6319], ["Ga", 0.9939, 0.9908, 0.6309], ["Ga", 0.1598, 0.323, 0.6325], ["Ga", 0.326, 0.6621, 0.6324], ["Ga", 0.3299, 0.1608, 0.6284], ["Ga", 0.4936, 0.4912, 0.6328], ["Ga", 0.6581, 0.8243, 0.633], ["Ga", 0.4958, 0.9918, 0.6287], ["Ga", 0.6641, 0.3269, 0.6313], ["Ga", 0.8232, 0.6572, 0.6339], ["Ga", 0.8289, 0.16, 0.6311], ["N", 0.1616, 0.6621, 0.6171], ["N", 0.327, 0.9908, 0.6172], ["N", 0.1597, 0.1576, 0.6161], ["N", 0.3271, 0.4936, 0.6191], ["N", 0.4942, 0.8235, 0.6167], ["N", 0.5001, 0.3308, 0.6168], ["N", 0.6594, 0.6588, 0.6181], ["N", 0.8257, 0.9906, 0.6177], ["N", 0.6637, 0.1611, 0.6165], ["N", 0.8287, 0.496, 0.6175], ["N", 0.991, 0.8235, 0.6176], ["N", 0.9962, 0.3293, 0.618], ["Ga", 0.1662, 0.6662, 0.5734], ["Ga", 0.3321, 0.9982, 0.5728], ["Ga", 0.1653, 0.1657, 0.5727], ["Ga", 0.3328, 0.4994, 0.5741], ["Ga", 0.4996, 0.8312, 0.573], ["Ga", 0.5011, 0.3342, 0.573], ["Ga", 0.6661, 0.6657, 0.5739], ["Ga", 0.832, 0.9984, 0.5734], ["Ga", 0.667, 0.1667, 0.5728], ["Ga", 0.8331, 0.5002, 0.5736], ["Ga", 0.9986, 0.8317, 0.5735], ["Ga", 0.9999, 0.3334, 0.5737], ["N", 0.0, 0.5, 0.5589], ["N", 0.1667, 0.8333, 0.5589], ["N", 0.0, 0.0, 0.5589], ["N", 0.1667, 0.3333, 0.5589], ["N", 0.3333, 0.6667, 0.5589], ["N", 0.3333, 0.1667, 0.5589], ["N", 0.5, 0.5, 0.5589], ["N", 0.6667, 0.8333, 0.5589], ["N", 0.5, 0.0, 0.5589], ["N", 0.6667, 0.3333, 0.5589], ["N", 0.8333, 0.6667, 0.5589], ["N", 0.8333, 0.1667, 0.5589], ["Ga", 0.0, 0.5, 0.5148], ["Ga", 0.1667, 0.8333, 0.5148], ["Ga", 0.0, 0.0, 0.5148], ["Ga", 0.1667, 0.3333, 0.5148], ["Ga", 0.3333, 0.6667, 0.5148], ["Ga", 0.3333, 0.1667, 0.5148], ["Ga", 0.5, 0.5, 0.5148], ["Ga", 0.6667, 0.8333, 0.5148], ["Ga", 0.5, 0.0, 0.5148], ["Ga", 0.6667, 0.3333, 0.5148], ["Ga", 0.8333, 0.6667, 0.5148], ["Ga", 0.8333, 0.1667, 0.5148], ["N", 0.1667, 0.6667, 0.5004], ["N", 0.3333, 1.0, 0.5004], ["N", 0.1667, 0.1667, 0.5004], ["N", 0.3333, 0.5, 0.5004], ["N", 0.5, 0.8333, 0.5004], ["N", 0.5, 0.3333, 0.5004], ["N", 0.6667, 0.6667, 0.5004], ["N", 0.8333, 1.0, 0.5004], ["N", 0.6667, 0.1667, 0.5004], ["N", 0.8333, 0.5, 0.5004], ["N", 0.0, 0.8333, 0.5004], ["N", 1.0, 0.3333, 0.5004], ["Ga", 0.1667, 0.6667, 0.4563], ["Ga", 0.3333, 1.0, 0.4563], ["Ga", 0.1667, 0.1667, 0.4563], ["Ga", 0.3333, 0.5, 0.4563], ["Ga", 0.5, 0.8333, 0.4563], ["Ga", 0.5, 0.3333, 0.4563], ["Ga", 0.6667, 0.6667, 0.4563], ["Ga", 0.8333, 1.0, 0.4563], ["Ga", 0.6667, 0.1667, 0.4563], ["Ga", 0.8333, 0.5, 0.4563], ["Ga", 0.0, 0.8333, 0.4563], ["Ga", 1.0, 0.3333, 0.4563], ["N", 0.0, 0.5, 0.4419], ["N", 0.1667, 0.8333, 0.4419], ["N", 0.0, 0.0, 0.4419], ["N", 0.1667, 0.3333, 0.4419], ["N", 0.3333, 0.6667, 0.4419], ["N", 0.3333, 0.1667, 0.4419], ["N", 0.5, 0.5, 0.4419], ["N", 0.6667, 0.8333, 0.4419], ["N", 0.5, 0.0, 0.4419], ["N", 0.6667, 0.3333, 0.4419], ["N", 0.8333, 0.6667, 0.4419], ["N", 0.8333, 0.1667, 0.4419], ["Ga", 0.0, 0.5, 0.3978], ["Ga", 0.1667, 0.8333, 0.3978], ["Ga", 0.0, 0.0, 0.3978], ["Ga", 0.1667, 0.3333, 0.3978], ["Ga", 0.3333, 0.6667, 0.3978], ["Ga", 0.3333, 0.1667, 0.3978], ["Ga", 0.5, 0.5, 0.3978], ["Ga", 0.6667, 0.8333, 0.3978], ["Ga", 0.5, 0.0, 0.3978], ["Ga", 0.6667, 0.3333, 0.3978], ["Ga", 0.8333, 0.6667, 0.3978], ["Ga", 0.8333, 0.1667, 0.3978], ["N", 0.1667, 0.6667, 0.3834], ["N", 0.3333, 1.0, 0.3834], ["N", 0.1667, 0.1667, 0.3834], ["N", 0.3333, 0.5, 0.3834], ["N", 0.5, 0.8333, 0.3834], ["N", 0.5, 0.3333, 0.3834], ["N", 0.6667, 0.6667, 0.3834], ["N", 0.8333, 1.0, 0.3834], ["N", 0.6667, 0.1667, 0.3834], ["N", 0.8333, 0.5, 0.3834], ["N", 0.0, 0.8333, 0.3834], ["N", 1.0, 0.3333, 0.3834], ["H", 0.3333, 1.0, 0.3605], ["H", 0.1667, 0.1667, 0.3605], ["H", 0.3333, 0.5, 0.3605], ["H", 0.5, 0.8333, 0.3605], ["H", 0.6667, 0.6667, 0.3605], ["H", 0.6667, 0.1667, 0.3605], ["H", 0.8333, 0.5, 0.3605], ["H", 0.0, 0.8333, 0.3605], ["H", 1.0, 0.3333, 0.3605], ["Ga", 0.0062, 0.5064, 0.0018], ["Ga", 0.1696, 0.8382, 0.9984], ["Ga", 0.0031, 0.0017, 0.9954], ["Ga", 0.168, 0.333, 0.9993], ["Ga", 0.3389, 0.6702, 0.9995], ["Ga", 0.3369, 0.1697, 0.0006], ["Ga", 0.5034, 0.4998, 0.9984], ["Ga", 0.6702, 0.8337, 0.0006], ["Ga", 0.5078, 0.0053, 0.0004], ["Ga", 0.6704, 0.3403, 0.0029], ["Ga", 0.8386, 0.672, 0.0009], ["Ga", 0.8374, 0.1737, 0.0035], ["N", 0.1751, 0.6748, 0.0139], ["N", 0.3385, 0.0029, 0.0135], ["N", 0.1659, 0.1659, 0.0136], ["N", 0.3355, 0.5, 0.013], ["N", 0.5047, 0.8364, 0.0144], ["N", 0.5007, 0.3365, 0.0156], ["N", 0.6678, 0.6653, 0.0144], ["N", 0.8377, 0.0029, 0.0132], ["N", 0.6695, 0.1727, 0.0162], ["N", 0.8394, 0.5059, 0.0158], ["N", 0.0044, 0.8403, 0.014], ["N", 0.0078, 0.3393, 0.0157], ["Ga", 0.1684, 0.6686, 0.0581], ["Ga", 0.3339, 0.0002, 0.0579], ["Ga", 0.1656, 0.1659, 0.0577], ["Ga", 0.3336, 0.4996, 0.0578], ["Ga", 0.5006, 0.8336, 0.0584], ["Ga", 0.4997, 0.3341, 0.0589], ["Ga", 0.6664, 0.6656, 0.0584], ["Ga", 0.8348, 0.9998, 0.0579], ["Ga", 0.6665, 0.1672, 0.0594], ["Ga", 0.8343, 0.501, 0.0592], ["Ga", 0.0011, 0.8351, 0.0579], ["Ga", 0.0019, 0.3346, 0.0591], ["N", 0.0, 0.5, 0.0729], ["N", 0.1667, 0.8333, 0.0729], ["N", 0.0, 0.0, 0.0729], ["N", 0.1667, 0.3333, 0.0729], ["N", 0.3333, 0.6667, 0.0729], ["N", 0.3333, 0.1667, 0.0729], ["N", 0.5, 0.5, 0.0729], ["N", 0.6667, 0.8333, 0.0729], ["N", 0.5, 0.0, 0.0729], ["N", 0.6667, 0.3333, 0.0729], ["N", 0.8333, 0.6667, 0.0729], ["N", 0.8333, 0.1667, 0.0729], ["Ga", 0.0, 0.5, 0.117], ["Ga", 0.1667, 0.8333, 0.117], ["Ga", 0.0, 0.0, 0.117], ["Ga", 0.1667, 0.3333, 0.117], ["Ga", 0.3333, 0.6667, 0.117], ["Ga", 0.3333, 0.1667, 0.117], ["Ga", 0.5, 0.5, 0.117], ["Ga", 0.6667, 0.8333, 0.117], ["Ga", 0.5, 0.0, 0.117], ["Ga", 0.6667, 0.3333, 0.117], ["Ga", 0.8333, 0.6667, 0.117], ["Ga", 0.8333, 0.1667, 0.117], ["N", 0.1667, 0.6667, 0.1314], ["N", 0.3333, 1.0, 0.1314], ["N", 0.1667, 0.1667, 0.1314], ["N", 0.3333, 0.5, 0.1314], ["N", 0.5, 0.8333, 0.1314], ["N", 0.5, 0.3333, 0.1314], ["N", 0.6667, 0.6667, 0.1314], ["N", 0.8333, 1.0, 0.1314], ["N", 0.6667, 0.1667, 0.1314], ["N", 0.8333, 0.5, 0.1314], ["N", 0.0, 0.8333, 0.1314], ["N", 1.0, 0.3333, 0.1314], ["Ga", 0.1667, 0.6667, 0.1754], ["Ga", 0.3333, 1.0, 0.1754], ["Ga", 0.1667, 0.1667, 0.1754], ["Ga", 0.3333, 0.5, 0.1754], ["Ga", 0.5, 0.8333, 0.1754], ["Ga", 0.5, 0.3333, 0.1754], ["Ga", 0.6667, 0.6667, 0.1754], ["Ga", 0.8333, 1.0, 0.1754], ["Ga", 0.6667, 0.1667, 0.1754], ["Ga", 0.8333, 0.5, 0.1754], ["Ga", 0.0, 0.8333, 0.1754], ["Ga", 1.0, 0.3333, 0.1754], ["N", 0.0, 0.5, 0.1898], ["N", 0.1667, 0.8333, 0.1898], ["N", 0.0, 0.0, 0.1898], ["N", 0.1667, 0.3333, 0.1898], ["N", 0.3333, 0.6667, 0.1898], ["N", 0.3333, 0.1667, 0.1898], ["N", 0.5, 0.5, 0.1898], ["N", 0.6667, 0.8333, 0.1898], ["N", 0.5, 0.0, 0.1898], ["N", 0.6667, 0.3333, 0.1898], ["N", 0.8333, 0.6667, 0.1898], ["N", 0.8333, 0.1667, 0.1898], ["Ga", 0.0, 0.5, 0.2339], ["Ga", 0.1667, 0.8333, 0.2339], ["Ga", 0.0, 0.0, 0.2339], ["Ga", 0.1667, 0.3333, 0.2339], ["Ga", 0.3333, 0.6667, 0.2339], ["Ga", 0.3333, 0.1667, 0.2339], ["Ga", 0.5, 0.5, 0.2339], ["Ga", 0.6667, 0.8333, 0.2339], ["Ga", 0.5, 0.0, 0.2339], ["Ga", 0.6667, 0.3333, 0.2339], ["Ga", 0.8333, 0.6667, 0.2339], ["Ga", 0.8333, 0.1667, 0.2339], ["N", 0.1667, 0.6667, 0.2483], ["N", 0.3333, 1.0, 0.2483], ["N", 0.1667, 0.1667, 0.2483], ["N", 0.3333, 0.5, 0.2483], ["N", 0.5, 0.8333, 0.2483], ["N", 0.5, 0.3333, 0.2483], ["N", 0.6667, 0.6667, 0.2483], ["N", 0.8333, 1.0, 0.2483], ["N", 0.6667, 0.1667, 0.2483], ["N", 0.8333, 0.5, 0.2483], ["N", 0.0, 0.8333, 0.2483], ["N", 1.0, 0.3333, 0.2483], ["H", 0.3333, 1.0, 0.2713], ["H", 0.1667, 0.1667, 0.2713], ["H", 0.3333, 0.5, 0.2713], ["H", 0.5, 0.8333, 0.2713], ["H", 0.6667, 0.6667, 0.2713], ["H", 0.6667, 0.1667, 0.2713], ["H", 0.8333, 0.5, 0.2713], ["H", 0.0, 0.8333, 0.2713], ["H", 1.0, 0.3333, 0.2713], ["Ti", 0.9827, 0.8696, 0.7695], ["Ti", 0.469, 0.8013, 0.8815], ["Ti", 0.6087, 0.4156, 0.8328], ["O", 0.8659, 0.6812, 0.9595], ["O", 0.2726, 0.765, 0.8828], ["Ti", 0.4737, 0.8322, 0.7022], ["Ti", 0.4358, 0.5389, 0.8607], ["O", 0.1309, 0.0204, 0.8434], ["Ti", 0.3073, 0.5263, 0.74], ["N", 0.8775, 0.8561, 0.8987], ["O", 0.6942, 0.3167, 0.6727], ["O", 0.9466, 0.8752, 0.7302], ["O", 0.3449, 0.2915, 0.9063], ["O", 0.0167, 0.1949, 0.7313], ["Ti", 0.5843, 0.6838, 0.7655], ["O", 0.3789, 0.6744, 0.9585], ["O", 0.1462, 0.5206, 0.7265], ["N", 0.1493, 0.2763, 0.6743], ["O", 0.285, 0.4745, 0.8283], ["O", 0.4817, 0.1321, 0.7097], ["O", 0.7026, 0.4913, 0.9087], ["Ti", 0.4992, 0.6553, 0.9366], ["O", 0.6516, 0.0933, 0.8119], ["O", 0.014, 0.4722, 0.784], ["O", 0.9972, 0.5228, 0.6733], ["O", 0.7952, 0.2387, 0.8682], ["O", 0.9827, 0.04, 0.7795], ["O", 0.8287, 0.3477, 0.9207], ["O", 0.2962, 0.2292, 0.7865], ["Ti", 0.1616, 0.6769, 0.7], ["O", 0.3981, 0.35, 0.8408], ["Ti", 0.9828, 0.1362, 0.6909], ["Ti", 0.7181, 0.3422, 0.8856], ["N", 0.7987, 0.6494, 0.6782], ["Ti", 0.7237, 0.5276, 0.7672], ["N", 0.9844, 0.2308, 0.8251], ["Ti", 0.6056, 0.6385, 0.6984], ["Ti", 0.9802, 0.3393, 0.748], ["O", 0.5396, 0.9868, 0.8741], ["Ti", 0.1036, 0.4067, 0.8111], ["O", 0.8164, 0.2069, 0.7695], ["Ti", 0.5101, 0.3253, 0.9359], ["N", 0.9857, 0.6608, 0.908], ["O", 0.9899, 0.6608, 0.7185], ["Hf", 0.9441, 0.5584, 0.8181], ["N", 0.3474, 0.9808, 0.8321], ["Hf", 0.8173, 0.0657, 0.8014], ["N", 0.4823, 0.6825, 0.7249], ["N", 0.051, 0.4808, 0.845], ["N", 0.4557, 0.0728, 0.7655], ["Hf", 0.833, 0.6605, 0.8763], ["O", 0.6805, 0.8048, 0.9594], ["O", 0.3101, 0.6888, 0.6737], ["Ti", 0.0971, 0.6112, 0.8806], ["Hf", 0.825, 0.4734, 0.7014], ["Ti", 0.8037, 0.9228, 0.9289], ["N", 0.7951, 0.4801, 0.8536], ["Ti", 0.8616, 0.5365, 0.9391], ["O", 0.8364, 0.143, 0.6731], ["Ti", 0.6841, 0.7726, 0.8314], ["O", 0.6659, 0.3751, 0.9623], ["O", 0.5184, 0.2343, 0.8076], ["N", 0.6946, 0.3726, 0.744], ["O", 0.3876, 0.5856, 0.7776], ["N", 0.0109, 0.5128, 0.9593], ["Ti", 0.1527, 0.1642, 0.7574], ["Ti", 0.1941, 0.1845, 0.9365], ["Ti", 0.9518, 0.9745, 0.8635], ["O", 0.4808, 0.4766, 0.6764], ["O", 0.6009, 0.8116, 0.9093], ["Ti", 0.0019, 0.3677, 0.9397], ["O", 0.8661, 0.7953, 0.8402], ["Ti", 0.6457, 0.2322, 0.7761], ["O", 0.3515, 0.187, 0.6685], ["O", 0.6199, 0.7853, 0.6746], ["N", 0.6863, 0.6338, 0.7377], ["Ti", 0.234, 0.176, 0.8728], ["O", 0.8786, 0.3318, 0.7173], ["N", 0.0507, 0.7224, 0.8505], ["O", 0.1419, 0.3119, 0.9554], ["O", 0.568, 0.2103, 0.9164], ["O", 0.5073, 0.5036, 0.9548], ["N", 0.0079, 0.0039, 0.9505], ["O", 0.8462, 0.2165, 0.9632], ["O", 0.1642, 0.351, 0.7729], ["Ti", 0.3298, 0.0088, 0.7335], ["N", 0.0702, 0.1737, 0.8802], ["Ti", 0.6303, 0.1304, 0.6957], ["O", 0.3976, 0.5825, 0.8984], ["Ti", 0.057, 0.8663, 0.9285], ["O", 0.5626, 0.0284, 0.9605], ["N", 0.5005, 0.728, 0.8472], ["Ti", 0.6914, 0.1482, 0.9358], ["O", 0.2276, 0.1277, 0.7219], ["O", 0.5254, 0.9844, 0.6694], ["N", 0.3447, 0.2036, 0.9585], ["O", 0.1269, 0.8157, 0.674], ["O", 0.0719, 0.4323, 0.8999], ["Ti", 0.538, 0.0907, 0.8427], ["Ti", 0.9648, 0.7977, 0.6946], ["O", 0.6201, 0.9921, 0.7201], ["Ti", 0.9781, 0.2926, 0.8658], ["N", 0.312, 0.8318, 0.7205], ["Ti", 0.308, 0.2838, 0.6929], ["N", 0.6997, 0.8372, 0.7906], ["O", 0.9086, 0.6794, 0.7837], ["O", 0.5568, 0.2572, 0.8616], ["N", 0.1813, 0.0031, 0.8984], ["N", 0.5714, 0.5209, 0.7932], ["O", 0.747, 0.4178, 0.8009], ["N", 0.6238, 0.5837, 0.8554], ["N", 0.1766, 0.9723, 0.7677], ["O", 0.9764, 0.9723, 0.6737], ["Ti", 0.371, 0.4162, 0.7991], ["O", 0.7932, 0.9696, 0.8446], ["Ti", 0.2017, 0.8977, 0.8614], ["Ti", 0.3384, 0.0755, 0.7959], ["O", 0.3402, 0.3892, 0.7303], ["O", 0.1654, 0.8586, 0.9572], ["O", 0.7857, 0.069, 0.9167]]}, "structure_after_r2scan": {"lattice_angstrom": [[9.567, 5.524, 0.0], [-9.567, 5.524, 0.0], [0.0, 0.0, 44.412]], "sites_fractional": [["Ga", 0.9976, 0.5, 0.6323], ["Ga", 0.1602, 0.8294, 0.6319], ["Ga", 0.9956, 0.9944, 0.6308], ["Ga", 0.1616, 0.3259, 0.6327], ["Ga", 0.3278, 0.6658, 0.6327], ["Ga", 0.3312, 0.1642, 0.6287], ["Ga", 0.4953, 0.4945, 0.6328], ["Ga", 0.6597, 0.8277, 0.6329], ["Ga", 0.4977, 0.9954, 0.6289], ["Ga", 0.6664, 0.3305, 0.6314], ["Ga", 0.8246, 0.6608, 0.634], ["Ga", 0.8305, 0.1628, 0.631], ["N", 0.1636, 0.6656, 0.6171], ["N", 0.329, 0.9945, 0.6173], ["N", 0.1615, 0.1608, 0.6161], ["N", 0.3286, 0.4969, 0.6191], ["N", 0.4957, 0.8271, 0.6168], ["N", 0.5016, 0.3336, 0.6168], ["N", 0.6604, 0.6618, 0.6181], ["N", 0.8272, 0.9936, 0.6175], ["N", 0.6654, 0.1644, 0.6165], ["N", 0.8306, 0.4992, 0.6175], ["N", 0.9927, 0.8269, 0.6175], ["N", 0.9979, 0.3322, 0.618], ["Ga", 0.1664, 0.6665, 0.5735], ["Ga", 0.3322, 0.9986, 0.573], ["Ga", 0.1655, 0.1661, 0.5728], ["Ga", 0.3328, 0.4998, 0.5742], ["Ga", 0.4997, 0.8317, 0.5732], ["Ga", 0.5013, 0.3346, 0.5731], ["Ga", 0.6663, 0.6661, 0.574], ["Ga", 0.8321, 0.9986, 0.5735], ["Ga", 0.6671, 0.1671, 0.5729], ["Ga", 0.8333, 0.5007, 0.5737], ["Ga", 0.9986, 0.832, 0.5736], ["Ga", 0.0002, 0.3338, 0.5738], ["N", 0.0, 0.5, 0.5589], ["N", 0.1667, 0.8333, 0.5589], ["N", 0.0, 0.0, 0.5589], ["N", 0.1667, 0.3333, 0.5589], ["N", 0.3333, 0.6667, 0.5589], ["N", 0.3333, 0.1667, 0.5589], ["N", 0.5, 0.5, 0.5589], ["N", 0.6667, 0.8333, 0.5589], ["N", 0.5, 0.0, 0.5589], ["N", 0.6667, 0.3333, 0.5589], ["N", 0.8333, 0.6667, 0.5589], ["N", 0.8333, 0.1667, 0.5589], ["Ga", 0.0, 0.5, 0.5148], ["Ga", 0.1667, 0.8333, 0.5148], ["Ga", 0.0, 0.0, 0.5148], ["Ga", 0.1667, 0.3333, 0.5148], ["Ga", 0.3333, 0.6667, 0.5148], ["Ga", 0.3333, 0.1667, 0.5148], ["Ga", 0.5, 0.5, 0.5148], ["Ga", 0.6667, 0.8333, 0.5148], ["Ga", 0.5, 0.0, 0.5148], ["Ga", 0.6667, 0.3333, 0.5148], ["Ga", 0.8333, 0.6667, 0.5148], ["Ga", 0.8333, 0.1667, 0.5148], ["N", 0.1667, 0.6667, 0.5004], ["N", 0.3333, 1.0, 0.5004], ["N", 0.1667, 0.1667, 0.5004], ["N", 0.3333, 0.5, 0.5004], ["N", 0.5, 0.8333, 0.5004], ["N", 0.5, 0.3333, 0.5004], ["N", 0.6667, 0.6667, 0.5004], ["N", 0.8333, 1.0, 0.5004], ["N", 0.6667, 0.1667, 0.5004], ["N", 0.8333, 0.5, 0.5004], ["N", 0.0, 0.8333, 0.5004], ["N", 1.0, 0.3333, 0.5004], ["Ga", 0.1667, 0.6667, 0.4563], ["Ga", 0.3333, 1.0, 0.4563], ["Ga", 0.1667, 0.1667, 0.4563], ["Ga", 0.3333, 0.5, 0.4563], ["Ga", 0.5, 0.8333, 0.4563], ["Ga", 0.5, 0.3333, 0.4563], ["Ga", 0.6667, 0.6667, 0.4563], ["Ga", 0.8333, 1.0, 0.4563], ["Ga", 0.6667, 0.1667, 0.4563], ["Ga", 0.8333, 0.5, 0.4563], ["Ga", 0.0, 0.8333, 0.4563], ["Ga", 1.0, 0.3333, 0.4563], ["N", 0.0, 0.5, 0.4419], ["N", 0.1667, 0.8333, 0.4419], ["N", 0.0, 0.0, 0.4419], ["N", 0.1667, 0.3333, 0.4419], ["N", 0.3333, 0.6667, 0.4419], ["N", 0.3333, 0.1667, 0.4419], ["N", 0.5, 0.5, 0.4419], ["N", 0.6667, 0.8333, 0.4419], ["N", 0.5, 0.0, 0.4419], ["N", 0.6667, 0.3333, 0.4419], ["N", 0.8333, 0.6667, 0.4419], ["N", 0.8333, 0.1667, 0.4419], ["Ga", 0.0, 0.5, 0.3978], ["Ga", 0.1667, 0.8333, 0.3978], ["Ga", 0.0, 0.0, 0.3978], ["Ga", 0.1667, 0.3333, 0.3978], ["Ga", 0.3333, 0.6667, 0.3978], ["Ga", 0.3333, 0.1667, 0.3978], ["Ga", 0.5, 0.5, 0.3978], ["Ga", 0.6667, 0.8333, 0.3978], ["Ga", 0.5, 0.0, 0.3978], ["Ga", 0.6667, 0.3333, 0.3978], ["Ga", 0.8333, 0.6667, 0.3978], ["Ga", 0.8333, 0.1667, 0.3978], ["N", 0.1667, 0.6667, 0.3834], ["N", 0.3333, 1.0, 0.3834], ["N", 0.1667, 0.1667, 0.3834], ["N", 0.3333, 0.5, 0.3834], ["N", 0.5, 0.8333, 0.3834], ["N", 0.5, 0.3333, 0.3834], ["N", 0.6667, 0.6667, 0.3834], ["N", 0.8333, 1.0, 0.3834], ["N", 0.6667, 0.1667, 0.3834], ["N", 0.8333, 0.5, 0.3834], ["N", 0.0, 0.8333, 0.3834], ["N", 1.0, 0.3333, 0.3834], ["H", 0.3333, 1.0, 0.3605], ["H", 0.1667, 0.1667, 0.3605], ["H", 0.3333, 0.5, 0.3605], ["H", 0.5, 0.8333, 0.3605], ["H", 0.6667, 0.6667, 0.3605], ["H", 0.6667, 0.1667, 0.3605], ["H", 0.8333, 0.5, 0.3605], ["H", 0.0, 0.8333, 0.3605], ["H", 1.0, 0.3333, 0.3605], ["Ga", 0.0059, 0.5065, 0.0014], ["Ga", 0.1695, 0.8385, 0.9983], ["Ga", 0.0037, 0.0023, 0.9952], ["Ga", 0.1674, 0.3333, 0.9992], ["Ga", 0.3391, 0.6706, 0.9995], ["Ga", 0.337, 0.1704, 0.0004], ["Ga", 0.5036, 0.5008, 0.9983], ["Ga", 0.6707, 0.8341, 0.0003], ["Ga", 0.5079, 0.0054, 0.0002], ["Ga", 0.6698, 0.3401, 0.0027], ["Ga", 0.8383, 0.6721, 0.0009], ["Ga", 0.8367, 0.1743, 0.0032], ["N", 0.175, 0.6749, 0.0138], ["N", 0.3387, 0.0033, 0.0134], ["N", 0.1663, 0.1667, 0.0136], ["N", 0.3355, 0.5003, 0.0129], ["N", 0.5054, 0.8369, 0.0143], ["N", 0.501, 0.3376, 0.0155], ["N", 0.6681, 0.6661, 0.0144], ["N", 0.838, 0.0038, 0.0129], ["N", 0.6692, 0.1728, 0.0162], ["N", 0.8389, 0.5058, 0.0156], ["N", 0.0044, 0.8404, 0.014], ["N", 0.0075, 0.3396, 0.0156], ["Ga", 0.1683, 0.6686, 0.058], ["Ga", 0.3339, 0.0003, 0.0578], ["Ga", 0.1656, 0.166, 0.0577], ["Ga", 0.3336, 0.4995, 0.0576], ["Ga", 0.5007, 0.8339, 0.0582], ["Ga", 0.4996, 0.3342, 0.0588], ["Ga", 0.6665, 0.6657, 0.0583], ["Ga", 0.8349, 0.9999, 0.0577], ["Ga", 0.6664, 0.1672, 0.0593], ["Ga", 0.8342, 0.501, 0.059], ["Ga", 0.001, 0.8352, 0.0578], ["Ga", 0.0019, 0.3347, 0.059], ["N", 0.0, 0.5, 0.0729], ["N", 0.1667, 0.8333, 0.0729], ["N", 0.0, 0.0, 0.0729], ["N", 0.1667, 0.3333, 0.0729], ["N", 0.3333, 0.6667, 0.0729], ["N", 0.3333, 0.1667, 0.0729], ["N", 0.5, 0.5, 0.0729], ["N", 0.6667, 0.8333, 0.0729], ["N", 0.5, 0.0, 0.0729], ["N", 0.6667, 0.3333, 0.0729], ["N", 0.8333, 0.6667, 0.0729], ["N", 0.8333, 0.1667, 0.0729], ["Ga", 0.0, 0.5, 0.117], ["Ga", 0.1667, 0.8333, 0.117], ["Ga", 0.0, 0.0, 0.117], ["Ga", 0.1667, 0.3333, 0.117], ["Ga", 0.3333, 0.6667, 0.117], ["Ga", 0.3333, 0.1667, 0.117], ["Ga", 0.5, 0.5, 0.117], ["Ga", 0.6667, 0.8333, 0.117], ["Ga", 0.5, 0.0, 0.117], ["Ga", 0.6667, 0.3333, 0.117], ["Ga", 0.8333, 0.6667, 0.117], ["Ga", 0.8333, 0.1667, 0.117], ["N", 0.1667, 0.6667, 0.1314], ["N", 0.3333, 1.0, 0.1314], ["N", 0.1667, 0.1667, 0.1314], ["N", 0.3333, 0.5, 0.1314], ["N", 0.5, 0.8333, 0.1314], ["N", 0.5, 0.3333, 0.1314], ["N", 0.6667, 0.6667, 0.1314], ["N", 0.8333, 1.0, 0.1314], ["N", 0.6667, 0.1667, 0.1314], ["N", 0.8333, 0.5, 0.1314], ["N", 0.0, 0.8333, 0.1314], ["N", 1.0, 0.3333, 0.1314], ["Ga", 0.1667, 0.6667, 0.1754], ["Ga", 0.3333, 1.0, 0.1754], ["Ga", 0.1667, 0.1667, 0.1754], ["Ga", 0.3333, 0.5, 0.1754], ["Ga", 0.5, 0.8333, 0.1754], ["Ga", 0.5, 0.3333, 0.1754], ["Ga", 0.6667, 0.6667, 0.1754], ["Ga", 0.8333, 1.0, 0.1754], ["Ga", 0.6667, 0.1667, 0.1754], ["Ga", 0.8333, 0.5, 0.1754], ["Ga", 0.0, 0.8333, 0.1754], ["Ga", 1.0, 0.3333, 0.1754], ["N", 0.0, 0.5, 0.1898], ["N", 0.1667, 0.8333, 0.1898], ["N", 0.0, 0.0, 0.1898], ["N", 0.1667, 0.3333, 0.1898], ["N", 0.3333, 0.6667, 0.1898], ["N", 0.3333, 0.1667, 0.1898], ["N", 0.5, 0.5, 0.1898], ["N", 0.6667, 0.8333, 0.1898], ["N", 0.5, 0.0, 0.1898], ["N", 0.6667, 0.3333, 0.1898], ["N", 0.8333, 0.6667, 0.1898], ["N", 0.8333, 0.1667, 0.1898], ["Ga", 0.0, 0.5, 0.2339], ["Ga", 0.1667, 0.8333, 0.2339], ["Ga", 0.0, 0.0, 0.2339], ["Ga", 0.1667, 0.3333, 0.2339], ["Ga", 0.3333, 0.6667, 0.2339], ["Ga", 0.3333, 0.1667, 0.2339], ["Ga", 0.5, 0.5, 0.2339], ["Ga", 0.6667, 0.8333, 0.2339], ["Ga", 0.5, 0.0, 0.2339], ["Ga", 0.6667, 0.3333, 0.2339], ["Ga", 0.8333, 0.6667, 0.2339], ["Ga", 0.8333, 0.1667, 0.2339], ["N", 0.1667, 0.6667, 0.2483], ["N", 0.3333, 1.0, 0.2483], ["N", 0.1667, 0.1667, 0.2483], ["N", 0.3333, 0.5, 0.2483], ["N", 0.5, 0.8333, 0.2483], ["N", 0.5, 0.3333, 0.2483], ["N", 0.6667, 0.6667, 0.2483], ["N", 0.8333, 1.0, 0.2483], ["N", 0.6667, 0.1667, 0.2483], ["N", 0.8333, 0.5, 0.2483], ["N", 0.0, 0.8333, 0.2483], ["N", 1.0, 0.3333, 0.2483], ["H", 0.3333, 1.0, 0.2713], ["H", 0.1667, 0.1667, 0.2713], ["H", 0.3333, 0.5, 0.2713], ["H", 0.5, 0.8333, 0.2713], ["H", 0.6667, 0.6667, 0.2713], ["H", 0.6667, 0.1667, 0.2713], ["H", 0.8333, 0.5, 0.2713], ["H", 0.0, 0.8333, 0.2713], ["H", 1.0, 0.3333, 0.2713], ["Ti", 0.9867, 0.875, 0.7688], ["Ti", 0.4712, 0.8102, 0.8815], ["Ti", 0.6099, 0.4191, 0.8326], ["O", 0.8623, 0.6782, 0.9597], ["O", 0.2732, 0.7696, 0.8826], ["Ti", 0.4806, 0.8428, 0.702], ["Ti", 0.4383, 0.5454, 0.8605], ["O", 0.1331, 0.0269, 0.844], ["Ti", 0.3138, 0.5392, 0.7393], ["N", 0.8795, 0.8625, 0.8982], ["O", 0.6997, 0.3251, 0.6726], ["O", 0.9525, 0.8862, 0.7295], ["O", 0.3447, 0.2904, 0.9063], ["O", 0.0174, 0.1992, 0.731], ["Ti", 0.5862, 0.6888, 0.7654], ["O", 0.3794, 0.6758, 0.9586], ["O", 0.1494, 0.5307, 0.7267], ["N", 0.1524, 0.2844, 0.6747], ["O", 0.2874, 0.482, 0.8278], ["O", 0.4868, 0.1441, 0.7095], ["O", 0.7031, 0.4938, 0.9084], ["Ti", 0.5006, 0.6586, 0.9368], ["O", 0.6538, 0.0992, 0.8111], ["O", 0.017, 0.4806, 0.7838], ["O", 0.0024, 0.5312, 0.6731], ["O", 0.7972, 0.2442, 0.868], ["O", 0.9847, 0.0444, 0.7794], ["O", 0.8282, 0.3504, 0.9206], ["O", 0.2941, 0.2331, 0.7865], ["Ti", 0.1668, 0.6852, 0.6998], ["O", 0.3999, 0.3557, 0.8405], ["Ti", 0.9851, 0.143, 0.6907], ["Ti", 0.7176, 0.3453, 0.8852], ["N", 0.8029, 0.6565, 0.6779], ["Ti", 0.7263, 0.5344, 0.7666], ["N", 0.9866, 0.2374, 0.8246], ["Ti", 0.6098, 0.6457, 0.6981], ["Ti", 0.9846, 0.3485, 0.7479], ["O", 0.5413, 0.9944, 0.8734], ["Ti", 0.1059, 0.4154, 0.8111], ["O", 0.8217, 0.2142, 0.7691], ["Ti", 0.5097, 0.3262, 0.9356], ["N", 0.9844, 0.6631, 0.908], ["O", 0.9947, 0.67, 0.7182], ["Hf", 0.9458, 0.5659, 0.8177], ["N", 0.3473, 0.9856, 0.8315], ["Hf", 0.8188, 0.0717, 0.8008], ["N", 0.4888, 0.6921, 0.7246], ["N", 0.0534, 0.4881, 0.845], ["N", 0.4579, 0.0798, 0.7652], ["Hf", 0.833, 0.6655, 0.876], ["O", 0.6812, 0.8066, 0.9592], ["O", 0.3146, 0.6959, 0.6738], ["Ti", 0.0983, 0.6139, 0.8811], ["Hf", 0.8316, 0.4816, 0.7013], ["Ti", 0.8043, 0.9273, 0.9285], ["N", 0.7939, 0.4845, 0.8531], ["Ti", 0.8625, 0.5391, 0.9384], ["O", 0.8401, 0.1488, 0.6727], ["Ti", 0.6842, 0.7796, 0.8313], ["O", 0.6619, 0.3687, 0.962], ["O", 0.519, 0.2375, 0.8073], ["N", 0.7008, 0.3788, 0.744], ["O", 0.3899, 0.5898, 0.7773], ["N", 0.0115, 0.5132, 0.9591], ["Ti", 0.1508, 0.1711, 0.7574], ["Ti", 0.195, 0.1871, 0.9363], ["Ti", 0.9499, 0.9785, 0.8629], ["O", 0.484, 0.4837, 0.6761], ["O", 0.6001, 0.8185, 0.9096], ["Ti", 0.0008, 0.368, 0.9395], ["O", 0.8665, 0.8017, 0.8402], ["Ti", 0.6494, 0.2396, 0.7761], ["O", 0.3516, 0.1922, 0.6687], ["O", 0.6246, 0.7937, 0.6744], ["N", 0.6897, 0.6393, 0.7373], ["Ti", 0.2329, 0.1804, 0.8724], ["O", 0.8836, 0.3384, 0.7164], ["N", 0.05, 0.7278, 0.851], ["O", 0.139, 0.3111, 0.9558], ["O", 0.5679, 0.2126, 0.9156], ["O", 0.5088, 0.5064, 0.9549], ["N", 0.0101, 0.0056, 0.9505], ["O", 0.8442, 0.2205, 0.9634], ["O", 0.1618, 0.355, 0.7725], ["Ti", 0.3348, 0.0186, 0.7331], ["N", 0.0712, 0.1783, 0.8806], ["Ti", 0.6343, 0.1401, 0.6958], ["O", 0.4011, 0.5847, 0.8985], ["Ti", 0.0597, 0.8708, 0.9286], ["O", 0.5613, 0.031, 0.9603], ["N", 0.5018, 0.735, 0.8473], ["Ti", 0.6899, 0.1522, 0.9356], ["O", 0.2323, 0.1379, 0.7224], ["O", 0.5292, 0.9936, 0.6695], ["N", 0.344, 0.205, 0.9585], ["O", 0.1305, 0.8233, 0.6737], ["O", 0.0724, 0.4376, 0.8997], ["Ti", 0.5381, 0.0967, 0.8416], ["Ti", 0.9696, 0.8066, 0.6943], ["O", 0.6255, 0.0013, 0.7201], ["Ti", 0.9787, 0.2976, 0.8652], ["N", 0.3179, 0.8416, 0.7196], ["Ti", 0.312, 0.2916, 0.6933], ["N", 0.6992, 0.8417, 0.7905], ["O", 0.91, 0.6853, 0.7834], ["O", 0.5564, 0.2617, 0.8611], ["N", 0.1864, 0.0038, 0.8988], ["N", 0.5718, 0.5234, 0.7923], ["O", 0.7481, 0.4235, 0.8004], ["N", 0.6252, 0.5893, 0.8548], ["N", 0.1786, 0.974, 0.7674], ["O", 0.9806, 0.9801, 0.6733], ["Ti", 0.3722, 0.4204, 0.7989], ["O", 0.794, 0.9764, 0.8439], ["Ti", 0.2032, 0.9011, 0.8618], ["Ti", 0.3386, 0.0813, 0.7957], ["O", 0.3441, 0.4, 0.7301], ["O", 0.1644, 0.8582, 0.9574], ["O", 0.7901, 0.0753, 0.917]]}, "definitions": "The barrier for holes is the channel's valence edge less the insulator's, and that for electrons is the insulator's conduction edge less the channel's. By our own rule, the glass's valence edge passes over one filled level for every 20 anions, which in oxides usually puts it 0.2 to 0.7 eV under the highest, and with nitrogen can put it further. Its conduction edge passes over up to as many empty levels that are spread over fewer than ten atoms.", "run_times": ["r²SCAN and HSE06 on the channel's crystal (4 atoms): 11 s on 16 vCPUs (Intel Xeon).", "melt, quench and vibrations of the glass with PET-MAD, 6 runs (107 atoms): 2,542 to 2,657 s each on 4 vCPUs (AMD EPYC).", "r²SCAN relaxation of the glass in the DFT code, 5 runs (107 atoms): 123 to 407 s each on 16 vCPUs (AMD EPYC).", "levels of the glass in the DFT code, once with HSE06 and twice with dielectric-dependent PBE0, 5 runs (107 atoms): 309 to 614 s each on 16 vCPUs (AMD EPYC).", "r²SCAN relaxation of the glass in the DFT code, with no result: 246 s on 16 vCPUs (AMD EPYC).", "melt and quench of the insulator on the channel with PET-MAD, 10 runs (288 atoms): 973 to 1,714 s each on 16 vCPUs (AMD EPYC, Intel Xeon).", "r²SCAN relaxation of the stack in the DFT code, 10 runs (378 atoms): 378 to 1,213 s each on 16 vCPUs (AMD EPYC, Intel Xeon)."]}